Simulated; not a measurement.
{"formula": "Zr2CTe", "space_group": "R3m", "property": "orbital make-up of the electronic states", "method": {"name": "r²SCAN, with Löwdin's projections of the states", "program": "our DFT code", "known_error": "In our tests on 61 crystals, our DFT code and VASP agreed within 0.05 eV on a centre and 1 point on a share nine times in ten, but another choice of orbitals often changes a share by 10 to 60% of itself, and typically moves a centre by 0.1 eV, or by 0.3 for an early metal's d and 0.7 for a metal's p."}, "notes": ["Our DFT code projects the states on free atoms' orbitals, made orthogonal by Löwdin's method, and our own script averages over energy, so counts and shares are approximate.", "A shell's centre is the mean energy of the middle 80% of its filled states, over all its element's atoms, and its marks are the means around their 10% and 90% points. Its count includes its share of the bonds, so a formally empty shell has one too.", "Energies are from the Fermi level, and states are counted down to −17 eV. A shell may have gaps between its marks, so its centre is a mean and needn't be a level. Weight in a distant band can pull a mark far out, and the centre too.", "Densities of states are of both spins, and are converged to about 5%, except beside narrow peaks and in dips. Those at the Fermi level are averaged over about 0.1 eV, so beside a steep edge they take in its tail.", "The rest of the states lies in shells that aren't named, such as most elements' outer s, or in no orbital, as between the atoms. Most metals' empty p shells aren't projected on, so their neighbours' counts and shares take in part of that weight.", "These states are calculated without spin–orbit coupling, which would split Te 5p."], "caution": "The crystal's structure or ground state is in some doubt; see the notes after the results.", "structure": {"cell": {"a": 3.547, "c": 20.045}, "sites": [["Zr", "3a", 0, 0, 0], ["Zr", "3a", 0, 0, 0.2146], ["C", "3a", 0, 0, 0.6037], ["Te", "3a", 0, 0, 0.7728]], "relaxed_in": "r²SCAN", "starting_structure": "a calculated one from the Alexandria database"}, "values": {"filled_shells": {"Zr 4d": {"electrons_per_atom": 3.0, "centre_eV": null, "lower_mark_eV": null, "upper_mark_eV": -0.9}, "C 2p": {"electrons_per_atom": 3.3, "centre_eV": -3.47, "lower_mark_eV": -4.8, "upper_mark_eV": -2.5}, "Te 5s": {"electrons_per_atom": 1.7, "centre_eV": -12.58, "lower_mark_eV": -13.6, "upper_mark_eV": -10.0}, "Te 5p": {"electrons_per_atom": 4.4, "centre_eV": -4.23, "lower_mark_eV": -6.2, "upper_mark_eV": -1.8}}, "states_at_the_fermi_level_per_eV_per_atom": 0.18, "mean_states_per_eV_per_atom_in_ranges_from_the_fermi_level": {"−1.5 to 0 eV": 0.34, "−0.3 to 0 eV": 0.12, "0 to 0.3 eV": 0.22, "0 to 1.5 eV": 0.5}, "shares_at_the_fermi_level_percent": {"Zr 4d": 83, "C 2p": 6, "Te 5p": 4, "Te 5s": 1, "the rest": 6}, "states_at_the_fermi_level_per_eV_per_atom_of_its_element": {"Zr 4d": 0.29, "C 2p": 0.044, "Te 5s": 0.007, "Te 5p": 0.028}}, "ground_state": {"method": "r²SCAN", "program": "our DFT code", "energy_above_hull_meV_per_atom": 19, "magnetic_order": "none"}, "notes_on_the_results": {"notes": ["Part of Zr 4d lies far down, among the s bands, which pull its lower mark down to −8.4 eV, and can pull its centre too, which comes out at −3.16 eV, so neither is given as a value.", "Within 1.5 eV of the Fermi level the density of states, per eV and atom and averaged over about 0.1 eV, is highest (0.83) at +1.05 eV. Within 1.5 eV of the Fermi level it is lowest (0.088) at −0.30 eV.", "The remaining notes are on the crystal's structure and ground state.", "The crystal lies 19 meV per atom above another structure of this formula, one built by analogy with a form of Zr₂CS, in space group P6_3/mmc."]}, "run_times": {"this_property": ["Our DFT code, r²SCAN single point with density of states (4 atoms, 12×12×12 k-mesh, 22×22×22 k-mesh for the density of states): 20 s on 16 vCPUs (AMD EPYC)."]}}